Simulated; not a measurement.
{"formula": "LaNiRuB2", "space_group": "I-4m2", "property": "surface energy and work function", "of": {"face": "(0 0 1)", "termination": "half a plane of La, with B at 1.71 Å beneath it as cut"}, "method": {"name": "r²SCAN on a slab", "program": "dft", "known_error": "In our r²SCAN tests, work functions were 0.2 eV too low on average and up to 0.7 (37 faces of 16 crystals), and five elements' mean surface energies within 21% of measurement; compounds' are untested."}, "notes": ["The slab has no spin, so any moment that Ni would take up at the face is left out.", "The surface stress is rough: in our test on one face of a metal, it went from 0.8 to 1.9 N/m with the mesh and the thickness.", "The cut leaves half of one plane on each side, and a face that ends in a whole plane can have very different values.", "The cut breaks 29.0 La–B (3.13 Å), 14.5 La–La (3.72 Å), 14.5 La–Ni (3.21 Å) and 14.5 La–Ru (3.21 Å) bonds per nm², for the two new faces together.", "The slab is bare and stoichiometric. A learned potential (PET-OMat) chose its cut and starting positions, from which r²SCAN relaxed it. A reconstruction may have been missed, and no other thickness was tried."], "caution": "Some of these results are doubtful; see the notes after them.", "structure": {"cell": {"a": 3.715, "c": 10.476}, "sites": [["La", "2a", 0, 0, 0], ["Ni", "2c", 0, 0.5, 0.25], ["Ru", "2d", 0, 0.5, 0.75], ["B", "4e", 0, 0, 0.3369]], "relaxed_in": "r²SCAN", "starting_structure": "a calculated one, made by putting other elements into a structure from the Materials Project or the Crystallography Open Database and relaxing it with the learned potential PET-OMat", "slab": {"atoms": 30, "thickness_A": 15.7, "surface_cell": {"a": 5.25, "b": 5.25, "gamma": 90.0}}}, "values": {"surface_energy_J_per_m2": 1.54, "work_function_eV": 1.75, "tensile_surface_stress_averaged_over_directions_N_per_m": 1.4, "outer_atoms_move_out_from_slab_middle_A": {"La": -0.35}}, "ground_state": {"method": "r²SCAN", "program": "dft", "energy_above_hull_meV_per_atom": 11, "magnetic_order": "none"}, "notes_on_the_results": {"notes": ["Those differ slightly, which adds to the error of any difference between the runs, and can by itself fail a check.", "Another cut of this face gives 1.6 J/m², as the mean of its two sides."]}, "run_times": {"this_property": ["The learned potential PET-OMat, first guess at the structure, which DFT may not use (5 atoms): 8 s on 4 vCPUs (AMD EPYC).", "The learned potential PET-OMat, screening and relaxations of candidate slabs, 3 runs (at most 112 atoms): from 36 s (1 face) to 3.1 min (12 faces) on 16 vCPUs, summing to 4.9 min.", "r²SCAN relaxation in a fixed cell, 5 runs (cell with vacuum): from 41 s (20 atoms, 100 k-points, 8 steps) to 5.0 min (40 atoms, 35 k-points, 10 steps) on 16 vCPUs (Intel Xeon), summing to 8.7 min.", "r²SCAN single point, 6 runs: from 26 s (15 atoms, 225 k-points, cell with vacuum) to 1.9 min (40 atoms, 80 k-points, cell with vacuum) on 16 vCPUs (Intel Xeon), summing to 6.6 min.", "r²SCAN single point, 3 runs (5 atoms): from 58 s (2,925 k-points) to 97 s (2,730 k-points) on 4 vCPUs (Intel Xeon), summing to 4.0 min.", "r²SCAN single point (30 atoms, 121 k-points, cell with vacuum): 2.5 min on 16 vCPUs (Intel Xeon).", "Together these used 6.3 vCPU-hours.", "These runs were for 5 cuts of its faces together."]}}